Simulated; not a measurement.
{"formula": "CrW2Se2S4", "space_group": "R3m", "property": "spontaneous polarisation and its reversal", "method": {"name": "r²SCAN+rVV10, with a search for a non-polar structure from which the Berry phase could be followed, at 0 K", "program": "The DFT code, with our own scripts for that search", "known_error": "The error of these figures isn't known, since our tests against measurement counted no such run."}, "notes": ["The search went on to far references, which take a large shear, or a shift of over 1.2 Å for some atom or 0.56 Å as a root mean square.", "References were sought only in the cell of the crystal's magnetic order. An antipolar order that needs a larger cell wasn't tried, and could lie far lower, even below the crystal.", "The values leave out spin–orbit coupling.", "The remaining notes are on the crystal's structure and ground state.", "r²SCAN+rVV10 can choose the wrong magnetic order, or give one to a crystal that really has none."], "caution": "Some of these results are doubtful; see the notes after them.", "values": {"spontaneous_polarisation_μC_per_cm2": null, "switching_barrier_upper_bound_meV_per_atom": null, "polar_well_depth_upper_bound_meV_per_atom": null, "ideal_switching_field_upper_bound_MV_per_cm": null}, "structure": {"cell": {"a": 3.199, "c": 56.987}, "sites": [["Cr", "3a", 0, 0, 0], ["W", "3a", 0, 0, 0.2213], ["W", "3a", 0, 0, 0.4454], ["Se", "3a", 0, 0, 0.3053], ["Se", "3a", 0, 0, 0.3614], ["S", "3a", 0, 0, 0.0848], ["S", "3a", 0, 0, 0.1393], ["S", "3a", 0, 0, 0.5273], ["S", "3a", 0, 0, 0.5818]], "relaxed_in": "r²SCAN+rVV10", "starting_structure": "a calculated one from the Alexandria database"}, "ground_state": {"method": "r²SCAN+rVV10", "program": "dft", "energy_above_hull_meV_per_atom": 59, "magnetic_order": "antiferromagnetic"}, "notes_on_the_results": {"notes": ["This run failed a check, so its figures are only in these notes, as calculated, and aren't given as values. In r²SCAN+rVV10 the crystal's own gap is only 0.15 eV, just under our limit of 0.15 eV, below which a Berry phase may not be converged.", "No polarisation or barrier is given. The reference is a non-polar structure halfway to the reversed crystal, but it came out with no gap, or nearly none, which in a magnet may be a failing of the calculation. Each atom is taken straight to a nearby place of its kind in the reversed copy, so routes on which a group turns far, and most on which layers slide, aren't tried.", "Relaxed with its symmetry held, the reference has space group P2/c, and came out 22.0 meV per atom below the crystal.", "With its own axes and origin, it has a = 19.104 Å, b = 3.208 Å, c = 5.554 Å and beta = 95.56°, with Cr at 2e (0, 0.2259, 0.25), W at 4g (0.3368, 0.2501, 0.029), Se at 4g (0.0849, 0.2606, 0.9461), S at 4g (0.2553, 0.2499, 0.3352) and S at 4g (0.4183, 0.2499, 0.3895).", "Another reference, in space group P2/c, lies 20.1 meV per atom below the crystal, so the crystal is at best metastable. It gives no polarisation, since it came out with no gap, or nearly none, which in a magnet may be a failing of the calculation.", "Another reference, in space group P2/c, lies 139 meV per atom above the crystal. It gives no polarisation, since it came out with no gap, or nearly none, which in a magnet may be a failing of the calculation.", "The lowest reference did relax, but we give no depth for the polar well where a calculation on its route failed or is in doubt.", "A far one, in space group P2/c, lies 178 meV per atom above the crystal. It gives no polarisation, since it came out with no gap, or nearly none, which in a magnet may be a failing of the calculation.", "The reference lies below the crystal, so the crystal is at best metastable.", "The remaining notes are on the crystal's structure and ground state.", "The crystal's relaxation began in space group P3m1 with 9 atoms in the primitive cell, and didn't keep that symmetry.", "Calculated moments can open a gap as narrow as this crystal's in one that is really a metal, as r²SCAN's do in TaSe₂, though a real gap may also be wider."]}, "run_times": {"this_property": ["r²SCAN+rVV10 relaxation, 12 runs (36 atoms, spin-polarised): from 71 s (60 k-points, 5 steps) to 5.2 min (36 k-points, 26 steps) on 16 vCPUs, summing to 28 min."]}}